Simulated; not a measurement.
{"formula": "Na3Ca2SbO6", "space_group": "Fddd", "property": "refractive index and optical absorption", "method": {"name": "r²SCAN by independent particles, moved to HSE06's gap, without excitons, local fields, phonons or spin–orbit coupling", "program": "dft", "known_error": "In our tests on 54 crystals with direct gaps over 1.2 eV, it missed the refractive index measured below the gap by 3% on average, while Abbe numbers were about a quarter too high, and absorption near the edge was often only half the measured."}, "notes": ["If p, d or f levels of Sb form a band edge, spin–orbit coupling mixes them, which can brighten a weak or forbidden transition, though not one that parity forbids.", "The remaining notes are on the crystal's structure and ground state.", "The gap in r²SCAN is typically 20 to 30% too narrow, by our tests."], "caution": "The crystal's structure or ground state is in some doubt; see the notes after the results.", "values": {"refractive_index_at_long_wavelengths": 1.75, "electronic_permittivity": 3.05, "refractive_index_at_589_nm": 1.77, "refractive_index_at_589_nm_by_polarisation": {"along a": 1.76, "along b": 1.77, "along c": 1.78}, "birefringence_at_long_wavelengths": 0.018, "birefringence_at_589_nm": 0.019, "abbe_number": 40, "onset_of_direct_absorption_at_1_per_μm_eV": 4.88, "onset_above_band_gap_eV": 0.32, "onset_of_direct_absorption_at_10_per_μm_eV": 5.42, "direct_absorption_at_589_nm_per_μm": 0, "efficiency_of_an_ideal_solar_cell_0.5_μm_thick_by_direct_absorption_percent": 0.0}, "structure": {"origin_choice": 2, "cell": {"a": 6.603, "b": 9.487, "c": 19.638}, "sites": [["Na", "8a", 0.125, 0.125, 0.125], ["Na", "16g", 0.125, 0.125, 0.2886], ["Ca", "16g", 0.125, 0.125, 0.4555], ["Sb", "8b", 0.125, 0.125, 0.625], ["O", "16f", 0.125, 0.4124, 0.125], ["O", "32h", 0.0916, 0.3726, 0.8013]], "relaxed_in": "r²SCAN", "starting_structure": "a guess, made by putting other elements into another crystal's structure, and relaxing or resizing it with learned potentials"}, "ground_state": {"method": "r²SCAN", "program": "dft", "energy_above_hull_meV_per_atom": 0, "magnetic_order": "none"}, "notes_on_the_results": {"notes": ["Every transition is moved up by 1.04 eV, which makes the least direct gap 4.72 eV, as in HSE06. The band gap in HSE06 is 4.57 eV, and without phonons nothing is absorbed between the two.", "The transition across r²SCAN's least direct gap, at Γ, is forbidden or nearly so: its Kane energy 2|p|²/m is under 0.01 eV. The first transition at that point whose mean Kane energy is 1 eV or more lies 0.18 eV higher.", "The polarisations' onsets lie close together: their spread, from where one reaches 1 per μm to where all do, is 0.03 eV.", "Up to 12 eV, the mean ε₂, smoothed by 0.1 eV, has peaks of 1.7 at 6.6 eV and 6.4 at 9.7 eV.", "The onsets share the error of HSE06's gap. In our tests on crystals other than halides to which it gave 4 to 6 eV, HSE06 missed 14 measured band gaps by 0.4 eV on average, nearly always too narrow, and 28 edges of absorption by as much, either way.", "The remaining notes are on the crystal's structure and ground state.", "Learned potentials relaxed some other structures of this formula and put them higher, and DFT didn't calculate them, so one may still be lower."]}, "run_times": {"this_property": ["HSE06 single point with band energies (24 atoms, 25 k-points, bands at 4 k-points): 14 s on 16 vCPUs (AMD EPYC).", "r²SCAN single point with independent-particle optics (24 atoms, 48 k-points, 24-point k-mesh for the optics, 186 bands, k·p interpolation between the k-points): 2.1 min on 4 vCPUs (Intel Xeon).", "r²SCAN single point with independent-particle optics (24 atoms, 48 k-points, 1 k-point for the optics, 61 empty bands): 44 s on 4 vCPUs (Intel Xeon).", "Together these used 15 vCPU-minutes."]}}